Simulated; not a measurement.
{"capacitor": "A film of wurtzite Zn₀.₆₇Mg₀.₃₃O (0001), 8 cation planes thick, at the polar bulk's lattice, between Ni-ended NiAl(001) electrodes", "model": "It's a periodic stack at 0 K, which starts as one domain with abrupt, coherent interfaces, though the search may move their outermost anions. One slab of the electrode joins the film's top to the next image's bottom, which shorts the capacitor. The cell's area is 81.7 Å², each plane has 9 of the film's cations, and the electrodes are strained onto it. The alloy is one ordered arrangement, with the same composition in every layer, and its rarer cations in zigzag chains of neighbours across the film, so its gap can differ from a random alloy's. Unless a change is named, the film starts stoichiometric, in whole bilayers. Polarisation is counted from the flat, layered form's, so it points to the metal-polar face.", "method": "Plane-wave PAW DFT in VASP 6.6.1 at 520 eV, with 3 irreducible k-points, Gaussian smearing of 0.15 eV and no spin. For each face the learned potential PET-MAD proposed structures, from a basin-hopping search of the registry and the outermost atoms' places, at one orientation of the electrode. Where it found several low ones, they were ranked by three DFT steps each, in a film of 6 cation planes whose middle was held as in the bulk. The whole stack's atoms and its third cell vector were then relaxed in r²SCAN+rVV10, with PET-MAD proposing the steps. Every other method is a single point on that structure. A barrier is the distance from the Fermi level to the film's band edge, extrapolated to its outermost cations along the straight line of the electrostatic potential at its middle's atoms, whose slope is the field. In a polar (001) fluorite that line is fitted with a tail from each face, which falls to 31% a plane, so its field is the one that the middle would have without the faces' distortions. r²SCAN+rVV10's edges are those of a crystal that repeats the film's middle, on a Γ-centred mesh and without spin–orbit coupling. Each other method's edges are those, moved by its difference from r²SCAN+rVV10 in the bulk. r²SCAN+rVV10, PBEsol, LDA and RPBE, whose gaps are too small, are each self-consistent in the whole stack. The values with HSE06's edges keep r²SCAN+rVV10's potential and Fermi level in the stack. The polarisation is the Berry phase of the crystal that repeats the middle, and the displacement field adds the electrons' response to the film's field, by PBEsol's optical permittivity. A layer's offset is null where it lacks a fifth or more of the bulk's anions. A contact is a pair within 1.2 times the sum of its covalent radii, and isn't a bond where anions lie between two metals.", "known_errors": "These ideal interfaces miss our marks against measured ones, which are rough, oxidised and full of defects. Our 52 barriers with HSE06's edges are a mean of 0.6 eV (28%) off, counting three that we couldn't calculate as wholly wrong, and their changes between electrodes 0.47 eV (94%), with 71% of signs right. In GaN the Fermi level always came out too near the valence band, by up to 1.2 eV. In our own tests, HSE06 in the whole stack differed from its edges alone by a mean of 0.15 eV, and by up to 0.7 (25%). An electrode twice as thick moved two stacks' barriers by up to 0.07 eV (3%), and Quantum ESPRESSO matched VASP's PBEsol barriers to a mean of 0.01 eV (under 1%). The barriers' changes on switching also miss our mark. Eight are a mean of 0.7 eV (130%) from measured ones, which is worse than guessing no change. SrRuO₃'s screening length on BaTiO₃ is 2.1 and 3.4 times two measured ones. An electrode twice as thick moved two stacks' changes by 0.05 eV (14 and 10%). Faces of nearly the same energy can have very different barriers, and the search can miss a lower one. Between HfO₂, Hf₀.₅Zr₀.₅O₂ and ZrO₂ on one electrode, beyond the usual shift between those films, 30% of the barriers differed by over 0.25 eV (14% of their mean), and the worst by 2.5 eV, which can reverse the change on switching. So such a difference may come from the face that was found, and not from the film or electrode.", "numerical_checks": "The relaxation took 9 DFT points, and left a largest force of 0.025 eV/Å. A single point with spin ended with no moment over 0.05 µB. A finer k-mesh moves PBEsol's barriers by up to 0.007 eV (0.4% of its gap), and the voltage across the film from 0.397 to 0.404 V (by 2%).", "doubts": ["Some of these results are doubtful; see the notes after them."], "the_film's_bulk": {"lattice": "stress-free", "atoms_in_its_cell": 12, "that_cell's_r²SCAN+rVV10_edges_A": [5.607, 5.609, 5.167], "angles_deg": [90.0, 90.0, 120.0], "gaps_eV": {"r²SCAN+rVV10": 2.15, "PBEsol": 1.62, "LDA": 1.66, "RPBE": 1.83, "HSE06": 3.45}, "the_polar_phase's_r²SCAN+rVV10_polarisation_across_the_film_uC_per_cm2": 82.8, "its_PBEsol_optical_permittivity": 4.1}, "the_electrodes": {"crystal": "CsCl-type NiAl", "face": "Ni-ended NiAl(001)", "r²SCAN+rVV10_bulk_a_b_c_A": [2.857, 2.857, 2.857], "principal_strains_to_fit_the_film_percent": [2.0, -1.9], "atomic_planes": 7, "atoms_in_its_first_plane": {"Ni": 10}}, "on_switching": {"about": "The downward state is the upward one inverted. Each polarity has its own lowest interfaces, so these include any change in their bonding or registry, which a real electrode may not follow. The effective screening length is ε₀ times the barrier's change over the displacement field's, and is negative where that bonding outweighs the imperfect screening.", "either_electrode": {"electron_barrier_with_the_polarisation_pointing_away_less_towards_it_eV": {"r²SCAN+rVV10": -0.45, "PBEsol": -0.4, "LDA": -0.39, "RPBE": -0.42, "the_methods_agree_in_sign": "yes", "PBEsol_on_a_finer_k-mesh": -0.4}, "r²SCAN+rVV10_effective_screening_length_A": -0.023}}, "polarised_upwards": {"outcome": "It stays polar, with 101% of the bulk's polarisation across its middle.", "between_the_outermost_cation_planes_A": 18.18, "barriers_at_the_bottom_and_top_eV": {"HSE06's edges on r²SCAN+rVV10's line-up": {"for_electrons": [0.38, 0.83], "for_holes": [3.06, 2.62]}, "r²SCAN+rVV10": {"for_electrons": [-0.01, 0.44], "for_holes": [2.15, 1.7]}, "PBEsol": {"for_electrons": [-0.22, 0.18], "for_holes": [1.84, 1.44]}, "LDA": {"for_electrons": [-0.2, 0.19], "for_holes": [1.86, 1.47]}, "RPBE": {"for_electrons": [-0.1, 0.32], "for_holes": [1.93, 1.51]}, "PBEsol_on_a_finer_k-mesh": {"for_electrons": [-0.22, 0.18], "for_holes": [1.84, 1.43]}}, "upward_field_in_the_film_MV_per_cm": {"r²SCAN+rVV10": 2.5, "PBEsol": 2.2, "LDA": 2.1, "RPBE": 2.3}, "r²SCAN+rVV10_in_the_middle": {"upward_polarisation_of_its_structure_at_no_field_uC_per_cm2": 84.0, "upward_displacement_field_uC_per_cm2": 84.9, "strain_across_the_film_percent": 0.1}, "r²SCAN+rVV10_cation_planes_from_the_bottom": {"height_A": [0.0, 2.59, 5.18, 7.76, 10.35, 12.94, 15.52, 18.18], "cations'_offset_above_their_layer's_anions_A": [0.58, 0.62, 0.62, 0.62, 0.62, 0.62, 0.61, 0.69], "that_offset_in_the_bulk_A": [0.61, 0.61, 0.61, 0.61, 0.61, 0.61, 0.61, 0.61], "states_at_the_Fermi_level_per_eV_and_cation": [0.014, 0.0028, 0.00088, 0.00047, 0.00043, 0.00097, 0.0073, 0.033], "cations'_mean_Bader_charge_e": [1.4, 1.41, 1.41, 1.41, 1.41, 1.41, 1.4, 1.21]}, "r²SCAN+rVV10_interfaces": {"bottom": {"outermost_cations_to_the_electrode's_first_plane_A": 2.42, "that_plane's_buckling_A": 0.1, "outermost_non-metals'_heights_beyond_those_cations_A": {"O": [0.53, 0.54, 0.55, 0.55, 0.56, 0.56, 0.58, 0.6, 0.75]}, "contacts_from_the_film_to_the_electrode": [{"pair": "O–Ni", "per_nm2": 12.2, "shortest_and_mean_A": [1.89, 1.96]}, {"pair": "Zn–Ni", "per_nm2": 7.3, "shortest_and_mean_A": [2.63, 2.77]}, {"pair": "Mg–Ni", "per_nm2": 7.3, "shortest_and_mean_A": [2.79, 2.96]}], "Bader_charge_of_the_electrode's_nearer_half_e_per_nm2": 3.06, "outermost_non-metals'_mean_Bader_charges_e": {"O": -1.32}, "search": "Of 192 structures relaxed on PET-MAD, no other was distinct and low enough to try in DFT."}, "top": {"outermost_cations_to_the_electrode's_first_plane_A": 2.0, "that_plane's_buckling_A": 0.14, "outermost_non-metals'_heights_beyond_those_cations_A": {"O": [-0.74, -0.74, -0.74, -0.73, -0.68, -0.65, -0.65, -0.63, -0.62]}, "contacts_from_the_film_to_the_electrode": [{"pair": "Zn–Ni", "per_nm2": 22.0, "shortest_and_mean_A": [2.47, 2.63]}, {"pair": "Mg–Ni", "per_nm2": 9.8, "shortest_and_mean_A": [2.71, 2.83]}], "Bader_charge_of_the_electrode's_nearer_half_e_per_nm2": -1.96, "outermost_non-metals'_mean_Bader_charges_e": {"O": -1.39}, "search": "PET-MAD relaxed 192 structures, and DFT tried 4. In J/m² over the chosen one they had 0.00, 0.25, 0.27, 0.29 in r²SCAN+rVV10, roughly, and 0.00, 0.20, 0.20, 0.25 on PET-MAD."}}, "r²SCAN+rVV10_structure": {"formula": "Mg24O72Zn48Ni40Al30", "cell_A": [[5.607, 0.0, 0.0], [-2.804, 14.574, 0.0], [1.424, 1.565, 30.9]], "only_these_atoms_are_printed": "those from 0.7 Å inside the outermost cations' planes to 3.7 Å outside", "atoms_x_y_z_A": "Al 3.18 8.77 -3.65; Al 0.37 8.77 -3.64; Al 0.38 5.74 -3.64; Al 3.18 5.74 -3.63; Ni -1.04 13.21 -2.47; Ni 1.77 1.20 -2.45; Ni 4.59 1.38 -2.45; Ni 1.79 13.09 -2.44; Ni -1.04 10.46 -2.41; Ni 1.79 10.20 -2.40; Ni 1.78 4.05 -2.40; Ni 4.59 4.30 -2.40; Ni 1.78 7.15 -2.38; Ni -1.02 7.37 -2.37; O -0.97 14.57 -0.75; O -0.94 11.19 -0.60; O 1.86 3.37 -0.58; O 4.67 1.58 -0.56; O 1.86 12.96 -0.56; O -0.95 7.97 -0.55; O 1.86 6.57 -0.55; O 4.65 4.78 -0.54; O 1.84 9.76 -0.53; Zn 2.79 1.68 -0.07; Zn -0.02 12.88 -0.07; Mg -2.80 14.56 -0.02; Zn 0.02 3.18 0.01; Zn 2.82 11.36 0.02; Zn 0.01 6.37 0.03; Mg 2.81 4.96 0.04; Zn 2.82 8.17 0.04; Mg -0.01 9.59 0.04; O 2.80 8.20 17.50; O 2.78 14.57 17.53; O -0.03 3.23 17.53; O -0.04 6.42 17.55; O 2.75 11.40 17.56; Mg -0.93 11.31 17.93; Mg 1.88 6.54 17.99; Mg 4.60 1.61 18.10; Zn 1.86 3.28 18.14; Zn -0.94 14.57 18.14; Zn -0.96 8.05 18.25; Zn 1.80 9.80 18.32; Zn 4.58 4.79 18.35; Zn 1.77 13.01 18.37; Ni -2.48 14.51 20.11; Ni 0.33 3.17 20.12; Ni 3.10 11.57 20.13; Ni 0.32 6.00 20.18; Ni 0.45 14.51 20.19; Ni 3.26 3.16 20.19; Ni 3.19 8.78 20.20; Ni 0.48 11.60 20.22; Ni 0.41 8.79 20.23; Ni 3.27 5.98 20.25; Al 1.78 1.54 21.25; Al 4.60 1.54 21.35; Al -1.03 13.08 21.39; Al 1.78 4.53 21.45; Al -1.02 10.24 21.50; Al 1.81 13.09 21.50; Al 1.79 7.36 21.54; Al 4.61 4.53 21.55; Al -1.00 7.41 21.58; Al 1.81 10.19 21.58"}}, "notes_on_the_results": {"doubts": ["In this stack, in r²SCAN+rVV10 a band edge at a face is within 0.3 eV of the Fermi level or past it, so carriers may spill into the film and screen it more than they would with the true gap."]}, "run_times": ["r²SCAN+rVV10 relaxation of the film's bulk crystal in VASP (12 atoms): 1,563 s on 32 vCPUs (AMD EPYC).", "r²SCAN+rVV10, PBEsol, LDA, RPBE, TASK band edges of the film's bulk crystal in VASP (12 atoms): 233 s on 32 vCPUs (AMD EPYC).", "HSE06 band edges of the film's bulk crystal in VASP (12 atoms): 1,247 s on 32 vCPUs (AMD EPYC).", "r²SCAN+rVV10 Berry phases and PBEsol optical permittivity of the film's bulk crystal in VASP (12 atoms): 594 s on 32 vCPUs (AMD EPYC).", "r²SCAN+rVV10 relaxation of an electrode's bulk crystal in VASP (2 atoms): 205 s on 16 vCPUs (AMD EPYC).", "search for an interface's structure with the learned potential PET-MAD, 2 runs (142 atoms): 418 to 481 s each on 32 vCPUs (Intel Xeon).", "first relaxation of a capacitor with the learned potential PET-MAD, 5 runs (178 to 214 atoms): 12 to 26 s each on 8 vCPUs (AMD EPYC, Intel Xeon).", "r²SCAN+rVV10 relaxation of a capacitor in VASP, with steps from PET-MAD, 5 runs (178 to 214 atoms): 4,176 to 12,837 s each on 32 vCPUs (AMD EPYC).", "r²SCAN+rVV10 single point of a capacitor in VASP, with Bader charges by critic2 (214 atoms): 3,394 s on 32 vCPUs (AMD EPYC).", "PBEsol, LDA, RPBE single points of a capacitor in VASP (214 atoms): 4,920 s on 32 vCPUs (AMD EPYC).", "PBEsol single point of a capacitor in VASP (214 atoms): 3,275 s on 32 vCPUs (AMD EPYC).", "r²SCAN+rVV10 single point of a capacitor with spin in VASP (214 atoms): 6,246 s on 32 vCPUs (AMD EPYC).", "r²SCAN+rVV10 band edges and Berry phase of a crystal that repeats the film's middle in VASP (12 atoms): 84 s on 32 vCPUs (AMD EPYC)."]}